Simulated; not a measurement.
{"formula": "La2Pd21Si6", "space_group": "Fm-3m", "property": "relaxed structure and formation energy", "method": {"name": "r²SCAN", "program": "dft", "known_error": "On alloys and other crystals with few anions or none in our tests, it missed measured formation enthalpies by 0.05 eV per atom and volumes by 1.5% on average. Its competing phases and elements may have used any of our builds. Put on one zero, their energies agreed within 0.13 meV per atom in nine of ten, but about one magnetic run in fifty ended in another state."}, "notes": ["A learned potential took the relaxation's first steps, and DFT finished it. No distortion of lower symmetry was looked for, except any that an order of spins or orbitals brings, so the crystal may be unstable against one.", "The hull is built from a list of measured and predicted phases of these elements, in the same method. Most of those were relaxed by a learned potential and then loosely by DFT, which in a few left the potential's cell as it was.", "In our tests the cohesive energies of 22 transition metals missed by 0.4 eV per atom on average, and a compound carries its elements' errors in proportion.", "The states at the Fermi level are averaged over about 0.1 eV.", "A label such as Pd1 counts that element's sites, in the structure's order.", "The formation energy is relative to double hcp La, fcc Pd (ferromagnetic in r²SCAN, unlike the real metal; the moments lower that metal by about 10 meV per Pd atom) and diamond Si.", "Our list of phases has no other structure of this formula, so none was compared."], "values": {"formation_energy_eV_per_atom": -0.736, "energy_above_hull_meV_per_atom": 0, "cohesive_energy_eV_per_atom": 4.94, "band_gap_eV": 0.0, "states_at_fermi_level_per_eV_per_atom": 0.46, "unenhanced_sommerfeld_coefficient_mJ_per_K2_per_mol_of_atoms": 1.07, "density_g_per_cm3": 9.74, "volume_Å3_per_atom": 15.77, "magnetic_order": "none", "dimensions_of_bonding": 3, "is_polar": false, "nearest_neighbours_Å": {"Pd–Si": 2.38, "Pd–Pd": 2.68, "La–Pd": 2.88}, "neighbours": {"La": "16 Pd (4 at 2.88 and 12 at 3.34 Å)", "Pd1": "12 Pd at 2.98 Å and 6 Si at 3.22 Å", "Pd2": "3 Si at 2.48 Å, 9 Pd (3 at 2.79 and 6 at 3.04 Å) and 1 La at 2.88 Å", "Pd3": "2 Si at 2.38 Å (146° apart), 10 Pd (1 at 2.68, 5 at 2.98 and 4 at 3.04 Å) and 2 La at 3.34 Å", "Si": "9 Pd (4 at 2.38, 4 at 2.48 and 1 at 3.22 Å)"}, "lowest_mixture_of_other_formulas": [{"formula": "La3Pd20Si6", "space_group": "Fm-3m", "share_of_atoms": 0.552, "formation_energy_eV_per_atom": -0.812, "structure_is_from": "the Materials Project"}, {"formula": "Pd3Si", "space_group": "Pnma", "share_of_atoms": 0.347, "formation_energy_eV_per_atom": -0.608, "structure_is_from": "the Materials Project"}, {"formula": "La2Pd14Si", "space_group": "P4/nmm", "share_of_atoms": 0.101, "formation_energy_eV_per_atom": -0.585, "structure_is_by_analogy": true}], "energy_above_that_mixture_meV_per_atom": -18}, "structure": {"cell": {"a": 12.23}, "sites": [["La", "8c", 0.25, 0.25, 0.25], ["Pd", "4a", 0, 0, 0], ["Pd", "32f", 0.3858, 0.3858, 0.3858], ["Pd", "48h", 0, 0.1724, 0.1724], ["Si", "24e", 0.2632, 0, 0]], "relaxed_in": "r²SCAN", "before_relaxation": {"source": "a calculated one from the Alexandria database", "space_group": "Fm-3m", "cell": {"a": 12.331}, "sites": [["La", "8c", 0.25, 0.25, 0.25], ["Pd", "4a", 0, 0, 0], ["Pd", "32f", 0.3855, 0.3855, 0.3855], ["Pd", "48h", 0, 0.1722, 0.1722], ["Si", "24e", 0.2638, 0, 0]]}}, "notes_on_the_results": {"notes": ["The relaxed crystal is itself among the listed phases, one built by analogy with a form of Ce₂Pd₂₁Si₆.", "No lower state came from starting with parallel spins."]}, "run_times": {"relaxation_and_ground_state": ["The learned potential PET-MAD, first guess at the structure, which DFT may not use (29 atoms): 9 s on 4 vCPUs (Intel Xeon).", "r²SCAN single point, 4 runs (29 atoms): from 13 s (4×4×4 k-mesh, light settings) to 32 s (4×4×4 k-mesh, spin-polarised, light settings) on 4 vCPUs (Intel Xeon), summing to 92 s.", "r²SCAN single point (29 atoms, 6×6×6 k-mesh): 13 s on 16 vCPUs (Intel Xeon).", "r²SCAN relaxation (29 atoms, 5×5×5 k-mesh, 4 steps): 29 s on 16 vCPUs (Intel Xeon).", "r²SCAN single point with band energies (29 atoms, 5×5×5 k-mesh, bands at 29 k-points): 16 s on 16 vCPUs (Intel Xeon).", "Together these used 22 vCPU-minutes."]}}